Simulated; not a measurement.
{"formula": "Ni2Pt3Cu4", "space_group": "C2/m", "property": "relaxed structure and formation energy", "method": {"name": "r²SCAN", "program": "dft", "known_error": "On magnetic metals in our tests, it missed measured formation enthalpies by 0.08 eV per atom and volumes by 2% on average. Its competing phases and elements may have used any of our builds. Put on one zero, their energies agreed within 0.13 meV per atom in nine of ten, but about one magnetic run in fifty ended in another state."}, "notes": ["A learned potential took the relaxation's first steps, and DFT finished it. No distortion of lower symmetry was looked for, except any that an order of spins or orbitals brings, so the crystal may be unstable against one.", "The values with spin–orbit coupling rest on a further run, with no atom moved and the spins started along c. All the others leave it out.", "The hull is built from a list of measured and predicted phases of these elements, in the same method. Most of those were relaxed by a learned potential and then loosely by DFT, which in a few left the potential's cell as it was.", "In our tests the cohesive energies of 22 transition metals missed by 0.4 eV per atom on average, and a compound carries its elements' errors in proportion.", "The states at the Fermi level are averaged over about 0.1 eV.", "A label such as Pt1 counts that element's sites, in the structure's order.", "The formation energy is relative to ferromagnetic fcc Ni, fcc Pt and fcc Cu.", "Our list of phases has no other structure of this formula, so none was compared.", "r²SCAN can give a metal moments that are too large, or that the real one lacks, and can choose the wrong order."], "values": {"formation_energy_eV_per_atom": -0.098, "energy_above_hull_meV_per_atom": 48, "cohesive_energy_eV_per_atom": 4.76, "band_gap_eV": 0.0, "states_at_fermi_level_per_eV_per_atom": 0.61, "unenhanced_sommerfeld_coefficient_mJ_per_K2_per_mol_of_atoms": 1.43, "density_g_per_cm3": 13.88, "volume_Å3_per_atom": 12.72, "magnetic_order": "ferromagnetic", "kind_of_order_is_decided_in_this_method": true, "net_moment_μB_per_formula_unit": 1.88, "formation_energy_with_spin_orbit_eV_per_atom": -0.091, "band_gap_with_spin_orbit_eV": 0.0, "states_at_fermi_level_with_spin_orbit_per_eV_per_atom": 0.65, "dimensions_of_bonding": 3, "is_polar": false, "nearest_neighbours_Å": {"Ni–Ni": 2.51, "Cu–Cu": 2.52, "Ni–Pt": 2.56, "Pt–Cu": 2.61}, "neighbours": {"Ni": "4 Ni (2 at 2.51 and 2 at 2.68 Å), 5 Pt (1 at 2.56, 2 at 2.61 and 2 at 2.62 Å) and 3 Cu (2 at 2.62 and 1 at 2.72 Å) [cuboctahedron]", "Pt1": "6 Cu (4 at 2.61 and 2 at 2.63 Å), 4 Ni at 2.62 Å and 2 Pt at 2.68 Å [cuboctahedron]", "Pt2": "3 Ni (1 at 2.56 and 2 at 2.61 Å), 7 Cu at 2.61 to 2.65 Å and 2 Pt at 2.68 Å [anticuboctahedron]", "Cu1": "6 Cu (2 at 2.52, 2 at 2.61 and 2 at 2.68 Å), 4 Pt (2 at 2.61, 1 at 2.63 and 1 at 2.65 Å) and 2 Ni at 2.62 Å [anticuboctahedron]", "Cu2": "5 Cu (2 at 2.52, 2 at 2.68 and 1 at 2.69 Å), 6 Pt (2 at 2.61, 2 at 2.62 and 2 at 2.63 Å) and 1 Ni at 2.72 Å [anticuboctahedron]"}, "lowest_mixture_of_other_formulas": [{"formula": "PtCu3", "space_group": "Pm-3m", "share_of_atoms": 0.37, "formation_energy_eV_per_atom": -0.158, "structure_is_from": "the Materials Project"}, {"formula": "PtCu", "space_group": "R-3m", "share_of_atoms": 0.333, "formation_energy_eV_per_atom": -0.184, "structure_is_from": "the Materials Project"}, {"formula": "Ni3Pt", "space_group": "Pm-3m", "share_of_atoms": 0.296, "formation_energy_eV_per_atom": -0.09, "structure_is_from": "the Materials Project"}], "energy_above_that_mixture_meV_per_atom": 48}, "structure": {"cell": {"a": 13.249, "b": 2.685, "c": 7.061, "beta": 114.26}, "sites": [["Ni", "4i", 0.3288, 0, 0.9949], ["Pt", "2a", 0, 0, 0], ["Pt", "4i", 0.1456, 0, 0.6715], ["Cu", "4i", 0.187, 0, 0.3349], ["Cu", "4i", 0.4745, 0, 0.6659]], "relaxed_in": "r²SCAN", "before_relaxation": {"source": "a calculated one from the Alexandria database", "space_group": "C2/m", "cell": {"a": 13.503, "b": 2.691, "c": 7.117, "beta": 114.15}, "sites": [["Ni", "4i", 0.3308, 0, 0.9962], ["Pt", "2a", 0, 0, 0], ["Pt", "4i", 0.1479, 0, 0.6741], ["Cu", "4i", 0.1855, 0, 0.3341], ["Cu", "4i", 0.4761, 0, 0.6637]]}}, "run_times": {"relaxation_and_ground_state": ["The learned potential PET-OMat, first guess at the structure, which DFT may not use (9 atoms): 11 s on 4 vCPUs (AMD EPYC).", "r²SCAN single point, 2 runs (9 atoms): 17 s (80 k-points, spin-polarised) and 21 s (450 k-points, light settings) on 4 vCPUs (AMD EPYC).", "r²SCAN single point, 20 runs (spin-polarised): from 13 s (9 atoms, 450 k-points, light settings) to 2.6 min (36 atoms, 160 k-points, light settings) on 16 vCPUs (AMD EPYC), summing to 14 min.", "r²SCAN relaxation, 4 runs (spin-polarised): from 29 s (9 atoms, 405 k-points, 5 steps) to 56 s (18 atoms, 432 k-points, 4 steps) on 16 vCPUs (AMD EPYC), summing to 2.6 min.", "r²SCAN single point with band energies (9 atoms, 864 k-points, bands at 514 k-points, spin-polarised): 57 s on 16 vCPUs (AMD EPYC).", "r²SCAN single point with density of states (9 atoms, 180 k-points, 1,440-point k-mesh for the density of states, spin-polarised): 24 s on 16 vCPUs (AMD EPYC).", "r²SCAN+SOC single point with density of states (9 atoms, 180 k-points, 1,440-point k-mesh for the density of states): 85 s on 16 vCPUs (AMD EPYC).", "Together these used 5.2 vCPU-hours."]}}